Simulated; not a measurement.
{"series": "BH3* + Cl* → BH2* + HCl* on Mo(321)", "what_changes": "the layer that covers the face", "about": "These values are gathered from the members' own records, and the series may have further members that aren't given here. A pair of members is compared in the methods that have both. The methods disagree on it if two put it in opposite orders, each by more than any stated margin, and it's otherwise too close to tell if one is within that margin. Signs are counted likewise. A percentage is null where the mean size is within the margin. Agreement between methods doesn't show that they're right.", "quantities": [{"quantity": "the top above the reactants, in eV", "methods_and_checks": ["Plane-wave PAW DFT. rev-vdW-DF2 made the structures and vibrations, from starts that learned potentials proposed, and r²SCAN+rVV10, optB88-vdW and RPBE are single points on those structures. optB88-vdW is close kin to rev-vdW-DF2, so their agreement shows little. RPBE has no dispersion, so it binds large fragments too weakly, to the slab and to each other. A star marks what is adsorbed. Energies are electronic, with no zero-point energy unless they say so. PET-MAD ran with D3 dispersion. A covered cell keeps its whole layer, and no barrier to getting through that is counted. Against 15 barriers of small molecules on Ru, Rh, Ir and NiAl, derived from measurements (three are those of functionals that match molecular beams, one of them RPBE), the mean absolute error was 0.41 eV (46% of the mean size) in rev-vdW-DF2, 0.50 (55%) in r²SCAN+rVV10, 0.35 (39%) in optB88-vdW and 0.16 (18%) in RPBE. On average rev-vdW-DF2 put the 7 from the gas 0.56 eV (77%) too low, the 5 splittings on the surface 0.29 eV (31%) too low and the 3 recombinations 0.28 eV (22%) too high. In rev-vdW-DF2, 29 differences between them of over 0.2 eV (0.87 on average) were 58% off, and 86% had the right sign. So rev-vdW-DF2 missed our pass mark (0.2 eV and 25%, with differences under 50% off and 85% right in sign). RPBE met it. Trends between faces are barely tested. No measured case had a halogen, a precursor or a large ligand, or was on Mo or a silicide. That check is of clean faces. Among spectators only two values were checked, water's binding among O on Ru and CO's barrier to burning among O on Rh (with 0.44 of a layer, against the measured 0.5), and the mean absolute error was 0.18 eV (20% of the mean size) in rev-vdW-DF2, 0.33 (37%) in r²SCAN+rVV10, 0.18 (21%) in optB88-vdW and 0.27 (30%) in RPBE. These are too few for a pass."], "members": [{"member": "none", "r²SCAN+rVV10": 3.08, "optB88-vdW": 2.86, "RPBE": 2.71}, {"member": "Cl*, 8 in the cell, or 7.2 a nm²", "note": "Its own record lists doubts. ", "rev-vdW-DF2": 2.23, "r²SCAN+rVV10": 2.38, "optB88-vdW": 2.23, "RPBE": 1.95}]}]}